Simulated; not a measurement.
{"formula": "C10H10ClN3O2S", "space_group": "P-1", "property": "effective masses", "method": {"name": "r²SCAN+rVV10 without spin–orbit coupling or phonons, as the bare bands' conductivity masses, averaged over each edge's carriers at 300 K", "program": "The DFT code and BoltzTraP2 26.3.1"}, "notes": ["A carrier's mass is the harmonic mean over directions.", "The distance to the next band is the least at one k-point, among the states within 0.1 eV of the edge.", "Values are capped at 50 mₑ. A heavier mass is only rough, and the interpolation's noise can make it far too light.", "Coordinates of k are in the reciprocal axes of the conventional cell."], "caution": "The crystal's structure or ground state is in some doubt; see the notes after the results.", "values": {"electron_mass_mₑ": 6.9, "electron_masses_by_direction_mₑ": {"at 15° from a": 3.7, "at 18° from the normal to the ab plane": 6.2, "normal to the ac plane": "over 50"}, "electron_density_of_states_mass_mₑ": 6.8, "effective_density_of_conduction_states_at_300_K_per_cm3": 4.5e+20, "conduction_bottom_at": "zone-boundary point k = (0.5, 0, 0)", "distance_to_the_next_conduction_band_eV": 0.05, "hole_mass_mₑ": 4.9, "hole_masses_by_direction_mₑ": {"at 10° from [111]": 3.4, "at 29° from the normal to the bc plane": 4.1, "at 17° from [1−11]": 13}, "hole_density_of_states_mass_mₑ": 5.4, "effective_density_of_valence_states_at_300_K_per_cm3": 3.1e+20, "valence_top_at": "zone-boundary point k = (0.5, 0.5, 0)", "distance_to_the_next_valence_band_eV": 0.02}, "structure": {"cell": {"a": 4.941, "b": 9.318, "c": 12.421, "alpha": 80.92, "beta": 80.25, "gamma": 81.87}, "sites": [["C", "2i", 0.0011, 0.0604, 0.1605], ["C", "2i", 0.0515, 0.8679, 0.7473], ["C", "2i", 0.1174, 0.0942, 0.3354], ["C", "2i", 0.2255, 0.2871, 0.724], ["C", "2i", 0.2259, 0.9509, 0.1535], ["C", "2i", 0.3394, 0.9837, 0.3326], ["C", "2i", 0.373, 0.3825, 0.628], ["C", "2i", 0.4232, 0.3312, 0.0829], ["C", "2i", 0.3873, 0.9137, 0.2402], ["C", "2i", 0.4608, 0.2194, 0.8935], ["H", "2i", 0.0752, 0.3528, 0.7767], ["H", "2i", 0.1234, 0.9115, 0.9056], ["H", "2i", 0.1124, 0.2171, 0.6894], ["H", "2i", 0.2205, 0.7811, 0.7374], ["H", "2i", 0.2228, 0.4565, 0.5849], ["H", "2i", 0.3117, 0.4137, 0.1323], ["H", "2i", 0.4164, 0.2227, 0.1299], ["H", "2i", 0.3641, 0.6459, 0.944], ["H", "2i", 0.4626, 0.958, 0.3987], ["H", "2i", 0.5106, 0.3186, 0.5705], ["O", "2i", 0.1302, 0.7263, 0.5674], ["O", "2i", 0.202, 0.135, 0.5042], ["N", "2i", 0.0593, 0.1727, 0.4297], ["N", "2i", 0.3256, 0.8662, 0.0714], ["N", "2i", 0.413, 0.1967, 0.7921], ["S", "2i", 0.2459, 0.3462, 0.9658], ["Cl", "2i", 0.4114, 0.5049, 0.3266]], "relaxed_in": "r²SCAN+rVV10", "starting_structure": "a measured one from the Crystallography Open Database"}, "ground_state": {"method": "r²SCAN+rVV10", "program": "dft", "energy_above_hull_meV_per_atom": 357, "magnetic_order": "none"}, "notes_on_the_results": {"notes": ["The conduction band comes within 0.02 eV of its bottom at the zone-boundary point k = (0.5, 0.5, 0) too.", "Electrons, whose edge lies at the zone-boundary point k = (0.5, 0, 0): 3.73 mₑ at 15° from a, 6.24 at 18° from the normal to the ab plane and 210 normal to the ac plane, with a harmonic mean of 6.93. Their band comes within 0.02 eV of that edge at the zone-boundary point k = (0.5, 0.5, 0), where the gap counts as direct. Their density-of-states mass, with all bands and valleys, is 6.81 mₑ. At the edge's own wavevector, the next band lies 0.17 eV higher. Among the states within 0.1 eV of the edge, that vertical distance falls to about 0.05 eV.", "The remaining notes are on the crystal's structure and ground state.", "Its volume ends 7% smaller and its cell's b ends 9% shorter than in the measured structure from which it began. The calculation leaves out thermal and zero-point expansion.", "In our tests on crystals of molecules, so narrow a gap in r²SCAN+rVV10 was typically 25 to 40% narrower than HSE06's, which may itself be too narrow."], "on_the_method": {"known_error": "We have no test on crystals of molecules or on bands as narrow as its electrons' and holes', whose masses depend strongly on the functional, and whose real carriers often hop as small polarons."}}, "run_times": {"this_property": ["r²SCAN+rVV10 single point with band energies, 6 runs (54 atoms, 20 k-points): from 9 s (bands at 2 k-points) to 80 s (bands at 320 k-points) on 16 vCPUs (Intel Xeon), summing to 4.3 min.", "BoltzTraP2, band interpolation and Boltzmann transport (54 atoms, 4 bands, 328 irreducible k-points): 6 s on 4 vCPUs (AMD EPYC).", "Together these used 70 vCPU-minutes."]}}